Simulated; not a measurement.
{"formula": "Sc4Ta2Ga3N3", "space_group": "C2/c", "property": "relaxed structure and formation energy", "method": {"name": "r²SCAN", "program": "dft", "known_error": "On compounds other than oxides and halides in our tests, it missed measured formation enthalpies by 0.06 eV per atom and volumes by 1.6% on average. Its competing phases and elements may have used any of our builds. Put on one zero, their energies agreed within 0.13 meV per atom in nine of ten, but about one magnetic run in fifty ended in another state."}, "notes": ["A learned potential took the relaxation's first steps, and DFT finished it. No distortion of lower symmetry was looked for, except any that an order of spins or orbitals brings, so the crystal may be unstable against one.", "The values with spin–orbit coupling rest on a further run, with no atom moved. All the others leave it out.", "The hull is built from a list of measured and predicted phases of these elements, in the same method. Most of those were relaxed by a learned potential and then loosely by DFT, which in a few left the potential's cell as it was.", "In our tests the cohesive energies of 22 transition metals missed by 0.4 eV per atom on average, and a compound carries its elements' errors in proportion.", "The states at the Fermi level are averaged over about 0.1 eV.", "A label such as Sc1 counts that element's sites, in the structure's order.", "Our list of phases has no other structure of this formula, so none was compared."], "values": {"formation_energy_eV_per_atom": -1.222, "energy_above_hull_meV_per_atom": 114, "cohesive_energy_eV_per_atom": 5.8, "band_gap_eV": 0.0, "states_at_fermi_level_per_eV_per_atom": 0.23, "unenhanced_sommerfeld_coefficient_mJ_per_K2_per_mol_of_atoms": 0.54, "density_g_per_cm3": 7.34, "volume_Å3_per_atom": 14.94, "magnetic_order": "none", "formation_energy_with_spin_orbit_eV_per_atom": -1.22, "band_gap_with_spin_orbit_eV": 0.0, "states_at_fermi_level_with_spin_orbit_per_eV_per_atom": 0.23, "dimensions_of_bonding": 3, "is_polar": false, "nearest_neighbours_Å": {"Ta–N": 2.11, "Sc–N": 2.2, "Ga–Ga": 2.75}, "neighbours": {"Sc1 and Sc2": "3 N at 2.20 to 2.25 Å, 3 Ga at 2.89 to 2.92 Å, 4 Ta at 2.97 to 3.25 Å and 5 Sc at 3.09 to 3.27 Å", "Ta": "3 N (1 at 2.11 and 2 at 2.14 Å), 3 Ga (1 at 2.80 and 2 at 2.81 Å), 1 Ta at 2.83 Å and 8 Sc at 2.97 to 3.25 Å", "Ga1 and Ga2": "2 Ga at 2.75 to 2.76 Å, 2 Ta at 2.80 to 2.81 Å and 4 Sc at 2.89 to 2.92 Å", "N1": "2 Ta at 2.11 Å and 4 Sc at 2.25 Å [NTa₂Sc₄ octahedron, angles 86 to 94°]", "N2": "2 Ta at 2.14 Å and 4 Sc (2 at 2.20 and 2 at 2.24 Å) [NTa₂Sc₄ octahedron, angles 83 to 96°]"}, "lowest_mixture_of_other_formulas": [{"formula": "ScN", "space_group": "Fm-3m", "share_of_atoms": 0.5, "formation_energy_eV_per_atom": -2.18, "structure_is_from": "the Materials Project"}, {"formula": "Ta3Ga2", "space_group": "P4/mbm", "share_of_atoms": 0.278, "formation_energy_eV_per_atom": -0.364, "structure_is_from": "the Materials Project"}, {"formula": "Sc3Ga5", "space_group": "Pnma", "share_of_atoms": 0.222, "formation_energy_eV_per_atom": -0.655, "structure_is_from": "the Materials Project"}], "energy_above_that_mixture_meV_per_atom": 114}, "structure": {"cell": {"a": 9.58, "b": 5.553, "c": 13.853, "beta": 103.28}, "sites": [["Sc", "8f", 0.114, 0.077, 0.0929], ["Sc", "8f", 0.2164, 0.0872, 0.407], ["Ta", "8f", 0.0588, 0.4154, 0.9214], ["Ga", "4e", 0, 0.8696, 0.25], ["Ga", "8f", 0.1432, 0.439, 0.249], ["N", "4c", 0.25, 0.25, 0], ["N", "8f", 0.0835, 0.2489, 0.4998]], "relaxed_in": "r²SCAN", "before_relaxation": {"source": "a calculated one from the Open Quantum Materials Database", "space_group": "C2/c", "cell": {"a": 9.59, "b": 5.557, "c": 13.948, "beta": 103.26}, "sites": [["Sc", "8f", 0.114, 0.0777, 0.0925], ["Sc", "8f", 0.2166, 0.087, 0.4075], ["Ta", "8f", 0.0588, 0.4149, 0.921], ["Ga", "4e", 0, 0.8761, 0.25], ["Ga", "8f", 0.1457, 0.4371, 0.249], ["N", "4c", 0.25, 0.25, 0], ["N", "8f", 0.0833, 0.2495, 0.4998]]}}, "notes_on_the_results": {"notes": ["Through its 3 N, each Sc shares edges with 2 Sc and 1 Ta, and corners with 5 Sc (Sc–N–Sc 91 to 180°) and 4 Ta. Through its 3 N, Ta shares edges with 2 Sc and 1 Ta, and corners with 8 Sc and 1 Ta (Ta–N–Ta 180°). That count leaves out Ga.", "The formation energy is relative to hcp Sc (ferromagnetic in r²SCAN, unlike the real metal; the moments lower that metal by about 40 meV per Sc atom), bcc Ta, α-Ga and N₂ molecules.", "No lower state came from starting with parallel spins."]}, "run_times": {"relaxation_and_ground_state": ["The learned potential PET-MAD, first guess at the structure, which DFT may not use (24 atoms): 11 s on 4 vCPUs (Intel Xeon).", "r²SCAN single point, 5 runs (24 atoms): from 11 s (96 k-points, light settings) to 35 s (300 k-points) on 16 vCPUs (Intel Xeon), summing to 1.8 min.", "r²SCAN relaxation (24 atoms, 120 k-points, 6 steps): 33 s on 16 vCPUs (Intel Xeon).", "r²SCAN single point with band energies (24 atoms, 144 k-points, bands at 164 k-points): 47 s on 16 vCPUs (Intel Xeon).", "r²SCAN single point with density of states (24 atoms, 54 k-points, 432-point k-mesh for the density of states): 44 s on 16 vCPUs (Intel Xeon).", "r²SCAN+SOC single point with density of states (24 atoms, 54 k-points, 432-point k-mesh for the density of states): 89 s on 16 vCPUs (Intel Xeon).", "Together these used 86 vCPU-minutes."]}}